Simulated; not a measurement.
{"material": "amorphous Y₀.₉Si₀.₁O₁.₅₅ on GaSb", "family": "amorphous insulators on silicon, germanium and other cubic channels", "design": {"channel": "GaSb", "host": "Y", "guest": "Si", "share": 0.1, "nitrogen": 0}, "what": "one cell of amorphous Y₀.₉Si₀.₁O₁.₅₅", "formula": "Y36O62Si4", "method": "Quenched from the melt with the learned potential PET-MAD, which also gave the vibrations, and relaxed with its cell in r²SCAN (our DFT code). The gap with vibrations is from one snapshot, so its difference from the gap at rest is noisy. A gap is at Γ. It passes over one filled level for every 20 anions, and up to as many empty ones that are spread over fewer than ten atoms. The optical permittivity is from r²SCAN in VASP.", "check_against_measurements": {"summary": "This method failed its check, against internal photoemission from one group on 12 channels and photoemission from seven groups on silicon. Between channels, a change in the insulator's conduction edge over the channel's valence edge was 0.68 eV off (root mean square), where 0.5 was allowed and predicting no change gives 0.70. A change of insulator was 0.69 eV off for electrons, against 0.64, and 0.87 for holes, against 0.92. Without silica, both were about twice as far off as predicting no change. Against internal photoemission, the conduction edges of insulators other than silica lay 0.5 eV too low on silicon, on average, and 0.5 eV too high on germanium. Barriers for holes were 0.7 eV too high on average, and Al₂O₃'s and HfO₂'s on silicon 0.9 to 2.3 eV too high. Nine of the alloy channels weren't compared, SiGe among them. The channel's gap, which the barrier for electrons subtracts, is unchecked, as are the density, the permittivity and the bonds.", "properties": {}}, "caveats": ["By our own rule, a cell is partly crystallised if its cations' strongest Bragg peak is over half a perfect crystal's. Glassy ones have 0.15 to 0.4 of it, and some lie between.", "The hybrid's gaps of these glasses can miss those of real films by about 2 eV either way. Silica's is 9.9 eV against a measured 8.9 (Afanas'ev and Stesmans, 2000)."], "quench_ps": 13.8, "partly_crystallised": false, "density_g_cm3": 4.772, "optical_permittivity_zz": 3.632, "gap_ev": {"r2scan": 3.968, "hse06": 4.964, "dielectric_dependent_pbe0": 5.921, "dielectric_dependent_pbe0_with_vibrations": 5.605}, "cations": {"Si": {"anions_around": 4.0, "median_bond_angstrom": 1.635}, "Y": {"anions_around": 6.222, "median_bond_angstrom": 2.287}}, "largest_force_left_ev_angstrom": 0.039, "structure_from_learned_potential": {"lattice_angstrom": [[11.449, 0.0, 0.0], [0.0, 11.449, 0.0], [0.0, 0.0, 11.449]], "sites_fractional": [["Si", 0.8889, 0.2178, 0.2531], ["Y", 0.4507, 0.0422, 0.3788], ["O", 0.8379, 0.6875, 0.4329], ["Y", 0.6637, 0.4355, 0.6615], ["Y", 0.9438, 0.5408, 0.884], ["O", 0.371, 0.9833, 0.9831], ["O", 0.7295, 0.87, 0.8638], ["Y", 0.7283, 0.0055, 0.2203], ["O", 0.2552, 0.676, 0.7743], ["O", 0.1834, 0.9582, 0.1248], ["Si", 0.2456, 0.9186, 0.0065], ["O", 0.4538, 0.4271, 0.3484], ["O", 0.6813, 0.3784, 0.3085], ["Y", 0.4468, 0.1468, 0.0681], ["Y", 0.2009, 0.5649, 0.639], ["Y", 0.0664, 0.1127, 0.8571], ["Y", 0.1348, 0.8249, 0.7431], ["Y", 0.7554, 0.4106, 0.1318], ["O", 0.5386, 0.2229, 0.395], ["O", 0.5452, 0.5693, 0.7947], ["Y", 0.4306, 0.8184, 0.1784], ["O", 0.6588, 0.3337, 0.8343], ["O", 0.8097, 0.5764, 0.2184], ["O", 0.973, 0.7365, 0.804], ["O", 0.1946, 0.4463, 0.2109], ["Y", 0.7911, 0.2055, 0.8993], ["O", 0.3075, 0.1443, 0.4622], ["O", 0.0177, 0.1567, 0.2465], ["Si", 0.5518, 0.329, 0.3029], ["O", 0.0364, 0.9869, 0.6895], ["Y", 0.2149, 0.796, 0.435], ["Y", 0.6943, 0.1623, 0.522], ["O", 0.3388, 0.8967, 0.3265], ["Y", 0.898, 0.8344, 0.9694], ["Y", 0.8025, 0.4939, 0.4067], ["O", 0.3576, 0.6434, 0.2222], ["O", 0.1574, 0.9369, 0.8984], ["O", 0.3571, 0.133, 0.2303], ["O", 0.1237, 0.9645, 0.4261], ["Y", 0.2252, 0.3572, 0.8699], ["Y", 0.697, 0.6965, 0.7923], ["O", 0.519, 0.3045, 0.166], ["O", 0.5503, 0.9831, 0.1452], ["O", 0.1044, 0.6821, 0.3076], ["Y", 0.7107, 0.841, 0.4675], ["O", 0.299, 0.622, 0.4733], ["O", 0.4088, 0.2747, 0.9072], ["O", 0.4801, 0.8412, 0.7734], ["O", 0.1005, 0.7195, 0.5809], ["O", 0.6329, 0.0017, 0.3878], ["Y", 0.1873, 0.0849, 0.5943], ["O", 0.8178, 0.1599, 0.3602], ["Y", 0.1671, 0.6442, 0.1135], ["Y", 0.5707, 0.9289, 0.9422], ["O", 0.298, 0.8927, 0.6187], ["O", 0.7908, 0.6499, 0.9548], ["Y", 0.4873, 0.6354, 0.4193], ["O", 0.6338, 0.5481, 0.5049], ["O", 0.1415, 0.2416, 0.988], ["Y", 0.9196, 0.7423, 0.2603], ["O", 0.8163, 0.5476, 0.723], ["O", 0.507, 0.8081, 0.5392], ["O", 0.3523, 0.5098, 0.9734], ["O", 0.8019, 0.0052, 0.5461], ["O", 0.7759, 0.7925, 0.6435], ["O", 0.085, 0.4591, 0.7511], ["O", 0.8042, 0.1915, 0.1389], ["Y", 0.6765, 0.6812, 0.117], ["Y", 0.9183, 0.6656, 0.6055], ["Y", 0.9512, 0.0393, 0.4416], ["Y", 0.0515, 0.3562, 0.103], ["O", 0.0992, 0.5029, 0.9966], ["O", 0.9848, 0.498, 0.4976], ["O", 0.0095, 0.7348, 0.0863], ["O", 0.2009, 0.2064, 0.7432], ["O", 0.7081, 0.1227, 0.7247], ["O", 0.6001, 0.1169, 0.9443], ["O", 0.5798, 0.7415, 0.2874], ["O", 0.5919, 0.5068, 0.0843], ["O", 0.8985, 0.03, 0.9118], ["Y", 0.9845, 0.3321, 0.6244], ["Y", 0.1456, 0.5076, 0.3847], ["Si", 0.4436, 0.8904, 0.6407], ["Y", 0.4018, 0.6828, 0.8829], ["O", 0.4861, 0.028, 0.6275], ["O", 0.937, 0.2365, 0.7843], ["O", 0.8825, 0.3825, 0.9944], ["O", 0.7891, 0.3362, 0.5539], ["O", 0.5215, 0.3018, 0.6275], ["O", 0.282, 0.7788, 0.0221], ["Y", 0.528, 0.1742, 0.7693], ["Y", 0.8313, 0.9701, 0.7273], ["O", 0.5304, 0.7565, 0.0138], ["O", 0.2232, 0.4042, 0.5299], ["Y", 0.3869, 0.4731, 0.1629], ["Y", 0.1913, 0.066, 0.274], ["Y", 0.381, 0.3104, 0.5002], ["Y", 0.5273, 0.429, 0.9242], ["O", 0.0424, 0.1867, 0.5231], ["O", 0.8568, 0.907, 0.3338], ["O", 0.9136, 0.3588, 0.2565], ["O", 0.7832, 0.8445, 0.1235]]}, "structure_after_r2scan": {"lattice_angstrom": [[11.332, 0.027, -0.07], [0.027, 11.379, -0.076], [-0.07, -0.076, 11.617]], "sites_fractional": [["Si", 0.8903, 0.2186, 0.2568], ["Y", 0.453, 0.0476, 0.3512], ["O", 0.837, 0.6854, 0.4384], ["Y", 0.6621, 0.4327, 0.6646], ["Y", 0.9374, 0.5419, 0.8827], ["O", 0.3811, 0.9749, 0.9872], ["O", 0.7298, 0.8746, 0.855], ["Y", 0.7228, 0.0163, 0.2272], ["O", 0.2547, 0.6698, 0.7744], ["O", 0.1846, 0.9613, 0.1173], ["Si", 0.2505, 0.9175, 0.004], ["O", 0.4514, 0.4285, 0.3435], ["O", 0.6818, 0.3839, 0.3073], ["Y", 0.4367, 0.1507, 0.0636], ["Y", 0.2006, 0.5625, 0.6358], ["Y", 0.0723, 0.1138, 0.8519], ["Y", 0.137, 0.8232, 0.7443], ["Y", 0.7569, 0.4107, 0.1354], ["O", 0.5414, 0.2248, 0.3864], ["O", 0.5431, 0.5611, 0.7963], ["Y", 0.4271, 0.8133, 0.1783], ["O", 0.6591, 0.3317, 0.8324], ["O", 0.8137, 0.5787, 0.2209], ["O", 0.9723, 0.7408, 0.8062], ["O", 0.1907, 0.45, 0.2075], ["Y", 0.7955, 0.2069, 0.8972], ["O", 0.3147, 0.1357, 0.4595], ["O", 0.014, 0.1458, 0.2537], ["Si", 0.5521, 0.3321, 0.2981], ["O", 0.0425, 0.9877, 0.6899], ["Y", 0.2218, 0.7965, 0.4425], ["Y", 0.6918, 0.1626, 0.5253], ["O", 0.332, 0.8994, 0.3204], ["Y", 0.8933, 0.8391, 0.9689], ["Y", 0.8033, 0.4904, 0.4136], ["O", 0.3529, 0.6431, 0.2205], ["O", 0.1688, 0.941, 0.8927], ["O", 0.3403, 0.1524, 0.2217], ["O", 0.1217, 0.9596, 0.4285], ["Y", 0.2262, 0.362, 0.8667], ["Y", 0.6861, 0.7031, 0.7854], ["O", 0.5214, 0.3064, 0.1623], ["O", 0.5356, 1.0, 0.1686], ["O", 0.1076, 0.6799, 0.3123], ["Y", 0.7067, 0.841, 0.467], ["O", 0.301, 0.6182, 0.4729], ["O", 0.4087, 0.2734, 0.9037], ["O", 0.4876, 0.8155, 0.7672], ["O", 0.1005, 0.7198, 0.5821], ["O", 0.6308, 0.0058, 0.3959], ["Y", 0.192, 0.0819, 0.5924], ["O", 0.8148, 0.1642, 0.3612], ["Y", 0.1605, 0.649, 0.1171], ["Y", 0.5933, 0.9294, 0.9683], ["O", 0.2993, 0.8842, 0.6207], ["O", 0.7877, 0.6577, 0.9525], ["Y", 0.4885, 0.6318, 0.4174], ["O", 0.6317, 0.544, 0.5081], ["O", 0.1446, 0.2469, 0.9831], ["Y", 0.9256, 0.7362, 0.2752], ["O", 0.8124, 0.5501, 0.724], ["O", 0.5067, 0.8055, 0.5356], ["O", 0.3522, 0.5054, 0.9732], ["O", 0.8047, 0.0036, 0.5445], ["O", 0.7728, 0.7923, 0.6413], ["O", 0.0843, 0.4623, 0.7499], ["O", 0.8042, 0.1952, 0.1433], ["Y", 0.6805, 0.6834, 0.1162], ["Y", 0.9173, 0.6651, 0.6104], ["Y", 0.9501, 0.0394, 0.438], ["Y", 0.0513, 0.3589, 0.0983], ["O", 0.0933, 0.5095, 0.9977], ["O", 0.9896, 0.4975, 0.5016], ["O", 0.9977, 0.7442, 0.0987], ["O", 0.2031, 0.2089, 0.7389], ["O", 0.7144, 0.1236, 0.7251], ["O", 0.6021, 0.1183, 0.9508], ["O", 0.5804, 0.7413, 0.2869], ["O", 0.5958, 0.5101, 0.0847], ["O", 0.9039, 0.0321, 0.9076], ["Y", 0.9886, 0.3304, 0.6253], ["Y", 0.1486, 0.503, 0.3842], ["Si", 0.4466, 0.8802, 0.6451], ["Y", 0.4017, 0.6805, 0.8845], ["O", 0.4865, 0.0178, 0.6524], ["O", 0.9411, 0.2411, 0.7845], ["O", 0.8798, 0.3838, 0.9945], ["O", 0.7916, 0.3373, 0.5549], ["O", 0.5296, 0.2873, 0.6212], ["O", 0.2773, 0.7751, 0.021], ["Y", 0.5313, 0.1678, 0.7729], ["Y", 0.8351, 0.9696, 0.7242], ["O", 0.5276, 0.7556, 0.0195], ["O", 0.2278, 0.3998, 0.528], ["Y", 0.3817, 0.4711, 0.1599], ["Y", 0.1898, 0.058, 0.2738], ["Y", 0.3863, 0.3042, 0.4959], ["Y", 0.5305, 0.4267, 0.9268], ["O", 0.044, 0.1831, 0.5234], ["O", 0.8485, 0.904, 0.3252], ["O", 0.9212, 0.359, 0.2587], ["O", 0.7454, 0.8741, 0.0945]]}, "run_times": ["r²SCAN and HSE06 on the channel's crystal in our DFT code (8 atoms): 64 s on 16 vCPUs (AMD EPYC).", "melt, quench and vibrations of the glass with PET-MAD, 6 runs (102 atoms): 940 to 2,115 s each on 4 vCPUs (AMD EPYC, Intel Xeon).", "r²SCAN relaxation of the glass in our DFT code, 6 runs (102 atoms): 167 to 469 s each on 16 vCPUs (AMD EPYC, Intel Xeon).", "levels of the glass in our DFT code, once with HSE06 and twice with dielectric-dependent PBE0, 6 runs (102 atoms): 212 to 444 s each on 16 vCPUs (AMD EPYC, Intel Xeon).", "melt and quench of the insulator on the channel with PET-MAD, 10 runs (253 atoms): 1,223 to 1,869 s each on 16 vCPUs (AMD EPYC).", "r²SCAN relaxation of the stack in our DFT code, 10 runs (253 atoms): 307 to 991 s each on 16 vCPUs (AMD EPYC, Intel Xeon)."]}